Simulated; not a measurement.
{"formula": "LaCe2Pd2Cu2Si4", "space_group": "Immm", "property": "Bader charges", "method": {"name": "r²SCAN, with Bader's analysis of the density", "program": "our DFT code", "known_error": "In our tests on over 100 crystals, our DFT code's and VASP's mean charges of an element differed by 0.01 e in the median, and by about 0.3 e at most, in perchlorates, where our DFT code's match a calculation with all the electrons."}, "notes": ["Sites are numbered by element in the order of the structure's list, and are given only where an element's atoms differ by 0.05 e or more.", "A Bader charge is not an oxidation state: in a salt it's usually smaller, and in an alloy it also counts how the atoms share the space.", "Our own script averages the atoms' charges, and gives any maximum of the density on a bond between two like atoms of a non-metal or metalloid to those atoms.", "Electrons between the atoms, as in an electride, count as an atom's unless the density has a maximum there.", "The remaining notes are on the crystal's structure and ground state.", "r²SCAN leaves the 4f electron of trivalent Ce at the Fermi level, which can make an insulator a metal. A partly filled 4f shell has several states in r²SCAN, and a calculation can end in one that is up to 0.1 eV per atom above the lowest.", "r²SCAN can give a metal moments that are too large, or that the real one lacks, and can choose the wrong order."], "structure": {"cell": {"a": 4.184, "b": 4.23, "c": 24.203}, "sites": [["La", "2a", 0, 0, 0], ["Ce", "4j", 0.5, 0, 0.347], ["Pd", "4j", 0.5, 0, 0.0995], ["Cu", "4i", 0, 0, 0.2493], ["Si", "4i", 0, 0, 0.4499], ["Si", "4j", 0.5, 0, 0.1995]], "relaxed_in": "r²SCAN", "starting_structure": "a calculated one from the Open Quantum Materials Database"}, "values": {"mean_charges_e": {"La": 1.56, "Ce": 1.58, "Pd": -1.12, "Cu": -0.35, "Si": -0.45}, "charges_of_unlike_sites_e": {"Si1": -0.53, "Si2": -0.36}, "mean_basin_volumes_Å3": {"La": 21.3, "Ce": 20.5, "Pd": 23.1, "Cu": 14.5, "Si": 19.2}}, "ground_state": {"method": "r²SCAN", "program": "our DFT code", "energy_above_hull_meV_per_atom": 11, "magnetic_order": "antiferromagnetic"}, "run_times": {"this_property": ["Our DFT code, r²SCAN single point with Bader charges, with its SCF unconverged (22 atoms, 196 k-points, spin-polarised): 6.5 min on 16 vCPUs (AMD EPYC).", "Our DFT code, r²SCAN single point with Bader charges (22 atoms, 196 k-points, spin-polarised): 13 min on 32 vCPUs (AMD EPYC).", "Together these used 8.7 vCPU-hours."]}}